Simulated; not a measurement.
{"formula": "Cs2SrBr2Cl2", "space_group": "I4/mmm", "property": "effective masses", "method": {"name": "r²SCAN+rVV10 without spin–orbit coupling or phonons, as the bare bands' conductivity masses, averaged over each edge's carriers at 300 K", "program": "The DFT code and BoltzTraP2 26.3.1", "known_error": "We have no test on bands as narrow as its holes', whose masses depend strongly on the functional, and whose real carriers often hop as small polarons, while in our tests the electrons' masses of 12 semiconductors were 8% off HSE06's."}, "notes": ["A carrier's mass is the harmonic mean over directions.", "The distance to the next band is the least at one k-point, among the states within 0.1 eV of the edge.", "Coordinates of k are in the reciprocal axes of the conventional cell.", "The remaining notes are on the crystal's structure and ground state.", "The gap of a halide in r²SCAN+rVV10 is typically 25 to 35% too narrow, by our tests."], "caution": "Some of these results are doubtful; see the notes after them.", "values": {"electron_mass_mₑ": 0.41, "electron_masses_by_direction_mₑ": {"in the ab plane": 0.39, "along c": 0.44}, "electron_density_of_states_mass_mₑ": 0.4, "effective_density_of_conduction_states_at_300_K_per_cm3": 6.4e+18, "conduction_bottom_at": "Γ", "distance_to_the_next_conduction_band_eV": 0.55, "hole_mass_mₑ": 4.8, "hole_masses_by_direction_mₑ": {"in the ab plane": 4.7, "along c": 5.1}, "hole_density_of_states_mass_mₑ": 8.4, "effective_density_of_valence_states_at_300_K_per_cm3": 6.1e+20, "valence_top_at": "zone-boundary point k = (0.5, 0.5, 0)", "distance_to_the_next_valence_band_eV": 0.0}, "structure": {"cell": {"a": 5.58, "c": 18.066}, "sites": [["Cs", "4e", 0, 0, 0.362], ["Sr", "2a", 0, 0, 0], ["Br", "4e", 0, 0, 0.1664], ["Cl", "4c", 0, 0.5, 0]], "relaxed_in": "r²SCAN+rVV10", "starting_structure": "a calculated one, made by putting other elements into a structure from the Materials Project or the Crystallography Open Database and relaxing it with the learned potential PET-OMat"}, "ground_state": {"method": "r²SCAN+rVV10", "program": "dft", "energy_above_hull_meV_per_atom": 29, "magnetic_order": "none"}, "notes_on_the_results": {"notes": ["With spin–orbit coupling the valence top is at Γ, so the holes' masses may differ from these."]}, "run_times": {"this_property": ["r²SCAN+rVV10 single point with band energies, 2 runs (7 atoms, 32 k-points): 8 s (bands at 16 k-points) and 17 s (bands at 30 k-points) on 4 vCPUs (Intel Xeon).", "r²SCAN+rVV10 single point with band energies, 4 runs (7 atoms, 32 k-points): from 5 s (bands at 120 k-points) to 14 s (bands at 320 k-points) on 16 vCPUs, summing to 44 s.", "BoltzTraP2, band interpolation and Boltzmann transport (7 atoms, 6 bands, 299 irreducible k-points): 8 s on 4 vCPUs (Intel Xeon).", "Together these used 14 vCPU-minutes."]}}